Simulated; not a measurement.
{"formula": "PdCu2Au6", "space_group": "C2/m", "property": "Bader charges", "method": {"name": "r²SCAN, with Bader's analysis of the density", "program": "our DFT code", "known_error": "In our tests on over 100 crystals, our DFT code's and VASP's mean charges of an element differed by 0.01 e in the median, and by about 0.3 e at most, in perchlorates, where our DFT code's match a calculation with all the electrons."}, "notes": ["Sites are numbered by element in the order of the structure's list, and are given only where an element's atoms differ by 0.05 e or more.", "A Bader charge is not an oxidation state: in a salt it's usually smaller, and in an alloy it also counts how the atoms share the space.", "Our own script averages the atoms' charges, and gives any maximum of the density on a bond between two like atoms of a non-metal or metalloid to those atoms.", "Electrons between the atoms, as in an electride, count as an atom's unless the density has a maximum there.", "The values leave out spin–orbit coupling."], "structure": {"cell": {"a": 9.054, "b": 4.028, "c": 8.455, "beta": 111.68}, "sites": [["Pd", "2a", 0, 0, 0], ["Cu", "4i", 0.3419, 0, 0.4436], ["Au", "4i", 0.0209, 0, 0.3474], ["Au", "4i", 0.3183, 0, 0.7602], ["Au", "4i", 0.3386, 0, 0.1163]], "relaxed_in": "r²SCAN", "starting_structure": "a calculated one from the Alexandria database"}, "values": {"mean_charges_e": {"Pd": 0.08, "Cu": 0.39, "Au": -0.14}, "charges_of_unlike_sites_e": {"Au1": -0.2, "Au2": -0.14, "Au3": -0.08}, "mean_basin_volumes_Å3": {"Pd": 15.3, "Cu": 11.2, "Au": 17.6}}, "ground_state": {"method": "r²SCAN", "program": "our DFT code", "energy_above_hull_meV_per_atom": 7, "magnetic_order": "none"}, "run_times": {"this_property": ["Our DFT code, r²SCAN single point with Bader charges (9 atoms, 675 k-points): 26 s on 16 vCPUs (Intel Xeon)."]}}